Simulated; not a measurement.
{"formula": "Ba3HfSn2O9", "space_group": "P-3m1", "property": "Seebeck coefficient against doping and temperature", "of": {"carriers": "electrons"}, "method": {"name": "Boltzmann equation at a constant relaxation time, on HSE06's bands with spin–orbit coupling, as our own script fitted them to its levels and r²SCAN's", "program": "The DFT code and BoltzTraP2 26.3.1", "known_error": "In our only tests with gaps over 1 eV in r²SCAN, on three oxides and TiCoSb, whose gaps reach 2.2 eV, it fell short of all 14 measured coefficients, typically by a third."}, "notes": ["BoltzTraP2 interpolated the bands from 161 k-points that symmetry leaves distinct, and misses further points near the edges by about 3 meV.", "Each mass is that of one parabolic band with as many electrons and the same conductivity or Seebeck coefficient.", "The values without an axis are for grains of all orientations side by side.", "While one sign of carrier conducts, the coefficient depends on how the relaxation time changes with energy, and not on its length. The second set of values has scattering in proportion to the density of states, which in doped crystals missed measurements by more, nearly always falling short, and sometimes had the wrong sign.", "The highest power factor is sought among the dopings of 10¹⁷ to 10²¹ per cm³ that give the coefficient the carriers' own sign, and leave the Fermi level within 0.5 eV of the gap.", "Doping only moves the Fermi level in the static crystal's bands, which is crude at 10²¹ per cm³. Phonon drag and polarons are left out, and whether the crystal can be so doped or so heated isn't calculated.", "The remaining notes are on the crystal's structure and ground state.", "The gap in r²SCAN is typically 20 to 30% too narrow, by our tests."], "caution": "Some of these results are doubtful; see the notes after them.", "values": {"net_doping_per_cm3": [1e+18, 1e+19, 1e+20, 1e+21], "seebeck_coefficient_microvolt_per_K": {"300 K": [-344, -161, -45, null], "600 K": [-435, -242, -86, null], "900 K": [-489, -293, -122, null]}, "seebeck_coefficient_with_scattering_by_density_of_states_microvolt_per_K": {"300 K": [-295, -121, -25, null], "600 K": [-384, -195, -52, null], "900 K": [-436, -242, -78, null]}, "seebeck_coefficient_by_axis_microvolt_per_K": {"a": {"300 K": [-345, -161, -46, null], "600 K": [-436, -243, -88, null], "900 K": [-490, -295, -124, null]}, "c": {"300 K": [-343, -159, -43, null], "600 K": [-432, -239, -82, null], "900 K": [-484, -288, -115, null]}}, "conductivity_over_relaxation_time_1e18_per_ohm_m_s": {"300 K": [0.089, 0.88, 8.0, null], "600 K": [0.086, 0.85, 7.9, null], "900 K": [0.082, 0.82, 7.7, null]}, "conductivity_over_relaxation_time_by_axis_1e18_per_ohm_m_s": {"a": {"300 K": [0.096, 0.95, 8.8, null], "600 K": [0.093, 0.92, 8.7, null], "900 K": [0.09, 0.9, 8.5, null]}, "c": {"300 K": [0.074, 0.73, 6.4, null], "600 K": [0.07, 0.69, 6.2, null], "900 K": [0.067, 0.66, 6.0, null]}}, "fermi_level_above_the_conduction_band_bottom_eV": {"300 K": [-0.04, 0.04, 0.23, null], "600 K": [-0.13, 0.0, 0.23, null], "900 K": [-0.25, -0.06, 0.21, null]}, "conductivity_mass_in_electron_masses": {"300 K": [0.32, 0.32, 0.35, null], "600 K": [0.33, 0.33, 0.36, null], "900 K": [0.34, 0.34, 0.37, null]}, "seebeck_mass_in_electron_masses": {"300 K": [0.31, 0.31, 0.33, null], "600 K": [0.32, 0.32, 0.33, null], "900 K": [0.32, 0.32, 0.33, null]}, "highest_power_factor_over_relaxation_time_1e10_W_per_m_K2_s": {"300 K": 2.3, "600 K": 6.4, "900 K": 11}, "doping_at_that_power_factor_per_cm3": {"300 K": 2e+19, "600 K": 4e+19, "900 K": 8e+19}, "seebeck_coefficient_at_that_power_factor_microvolt_per_K": {"300 K": -130, "600 K": -135, "900 K": -139}, "gap_of_these_bands_eV": 4.33}, "structure": {"cell": {"a": 5.862, "c": 7.181}, "sites": [["Ba", "1a", 0, 0, 0], ["Ba", "2d", "1/3", "2/3", 0.3303], ["Hf", "1b", 0, 0, 0.5], ["Sn", "2d", "1/3", "2/3", 0.833], ["O", "3e", 0.5, 0, 0], ["O", "6i", 0.1671, 0.8329, 0.6673]], "relaxed_in": "r²SCAN", "starting_structure": "a calculated one from the Alexandria database"}, "ground_state": {"method": "r²SCAN", "program": "dft", "energy_above_hull_meV_per_atom": 0, "magnetic_order": "none"}, "notes_on_the_results": {"notes": ["The bands are r²SCAN's, corrected by a fit to HSE06's own levels at 36 k-points. Near the edges the fit misses a point that is left out of it by about 5 meV, on average.", "The bands have a gap of 4.33 eV, against a gap of 3.37 eV in r²SCAN with spin–orbit coupling.", "Within 0.3 eV of their bottom, the conduction bands have minima at Γ (one valley).", "A null Seebeck coefficient at one doping is where the Fermi level would lie over 0.5 eV beyond the gap, which wasn't calculated."]}, "run_times": {"this_property": ["r²SCAN+SOC single point with band energies, 5 runs (15 atoms, 4×4×4 k-mesh): from 13 s (bands at 16 k-points) to 57 s (bands at 78 k-points) on 16 vCPUs (Intel Xeon), summing to 2.3 min.", "Gaussian-process model of a hybrid's correction to the bands, 3 runs: 1 to 2 s each on 4 vCPUs (AMD EPYC), summing to 4 s.", "HSE06+SOC single point with band energies, 2 runs (15 atoms, 18 k-points, light settings): 90 s (bands at 12 k-points) and 4.1 min (bands at 18 k-points) on 16 vCPUs.", "BoltzTraP2, band interpolation and Boltzmann transport (15 atoms, 15 bands, 161 irreducible k-points): 5 s on 4 vCPUs (AMD EPYC).", "BoltzTraP2, band interpolation and search for valleys (15 atoms, 15 bands, 161 irreducible k-points): 3 s on 4 vCPUs (AMD EPYC).", "Together these used 2.1 vCPU-hours."]}}